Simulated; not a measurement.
{"series": "On fluorinated α-Al₂O₃(0001), with 15.3 F per nm², one Al atom takes one I after another", "what_changes": "their number", "about": "These values are gathered from the members' own records, and the series may have further members that aren't given here. A pair of members is compared in the methods that have both. The methods disagree on it if two put it in opposite orders, each by more than any stated margin, and it's otherwise too close to tell if one is within that margin. Signs are counted likewise. A percentage is null where the mean size is within the margin. Agreement between methods doesn't show that they're right.", "quantities": [{"quantity": "the energy to take up the last ligand from its acid, in eV", "methods_and_checks": ["A model of a step in thermal atomic layer etching. Materials and reagents are varied systematically, so this pair needn't be a known or workable etch. Each value is the energy of its equation's right side less the left, so a large positive one is a very unfavourable step. What isn't in square brackets is a gas. Each gas is the one written molecule, though some would condense or form dimers, as those of Al and Ga do strongly. Plane-wave PAW DFT, with no zero-point terms. Learned potentials proposed the structures, r²SCAN+rVV10 converged them, and any other method is a single point on those. RPBE has no dispersion term, so can put a state that dispersion binds, as it does a large adsorbed molecule, far too high. This sort missed our check against the temperatures at which chlorosilanes and TiCl₄ begin to etch fluoride powders, which tests only an order. Over 17 cases, the energy of an atom's whole removal from one flat face in r²SCAN+rVV10 put 28 of 38 like pairs (74%) in the measured order, where the mark was 75% and chance gives 50%. Those cases rest on seven slabs, and no other ligand or sort of surface was tested. With two or more ligands on the atom, one search alone can miss a far lower form. "], "members": [{"member": "1", "note": "[surface] + HI → [Al with 1 I] + HF. Its own record lists a doubt.", "r²SCAN+rVV10": 1.92, "HSE06-D3(BJ)": 1.54, "rev-vdW-DF2": 1.84, "RPBE": 2.09, "ωB97M-V": 1.78}, {"member": "2", "note": "[Al with 1 I] + HI → [Al with 2 I] + HF. With 2 I, 1 of the surface's own O has changed site. That state's energy includes this, on which the methods can differ much. With 2 I, the Al atom has moved 2.8 Å from its site, and is already partly removed. Its own record lists a doubt.", "r²SCAN+rVV10": 1.55, "HSE06-D3(BJ)": 1.38, "rev-vdW-DF2": 1.24, "RPBE": 0.64, "ωB97M-V": 1.48}, {"member": "3", "note": "[Al with 2 I] + HI → [Al with 3 I] + HF. With 2 I, 1 of the surface's own O has changed site. That state's energy includes this, on which the methods can differ much. With 2 I, the Al atom has moved 2.8 Å from its site, and is already partly removed. With 3 I, 1 of the surface's own O has changed site. That state's energy includes this, on which the methods can differ much. With 3 I, the Al atom has moved 3.8 Å from its site, and is already partly removed. Its own record lists a doubt.", "r²SCAN+rVV10": 1.35, "HSE06-D3(BJ)": 0.98, "rev-vdW-DF2": 1.21, "RPBE": 1.09, "ωB97M-V": 1.28}], "agreement": {"margin": 0.03, "all methods but RPBE": {"on_each_member's_sign": {"agree": 3, "disagree": 0}, "on_each_pair's_order": {"agree": 2, "disagree": 0, "too_close_to_tell": 1}}, "all methods": {"on_each_member's_sign": {"agree": 3, "disagree": 0}, "on_each_pair's_order": {"agree": 2, "disagree": 1}}, "HSE06-D3(BJ) against r²SCAN+rVV10": {"on_each_member's_sign": {"agree": 3, "disagree": 0}, "on_each_pair's_order": {"agree": 3, "disagree": 0}, "mean_difference": -0.307, "mean_absolute_difference_as_percent_of_the_mean_size": 19.1, "mean_absolute_difference_in_changes_between_members_as_percent_of_their_mean_size": 36.8}, "rev-vdW-DF2 against r²SCAN+rVV10": {"on_each_member's_sign": {"agree": 3, "disagree": 0}, "on_each_pair's_order": {"agree": 2, "disagree": 0, "too_close_to_tell": 1}, "mean_difference": -0.177, "mean_absolute_difference_as_percent_of_the_mean_size": 11.0, "mean_absolute_difference_in_changes_between_members_as_percent_of_their_mean_size": 40.4}, "ωB97M-V against r²SCAN+rVV10": {"on_each_member's_sign": {"agree": 3, "disagree": 0}, "on_each_pair's_order": {"agree": 3, "disagree": 0}, "mean_difference": -0.0933, "mean_absolute_difference_as_percent_of_the_mean_size": 5.8, "mean_absolute_difference_in_changes_between_members_as_percent_of_their_mean_size": 12.3}, "RPBE against r²SCAN+rVV10": {"on_each_member's_sign": {"agree": 3, "disagree": 0}, "on_each_pair's_order": {"agree": 2, "disagree": 1}, "mean_difference": -0.333, "mean_absolute_difference_as_percent_of_the_mean_size": 27.8, "mean_absolute_difference_in_changes_between_members_as_percent_of_their_mean_size": 189.5}}}, {"quantity": "the energy for the atom to leave with its ligands, in eV", "methods_and_checks": ["A model of a step in thermal atomic layer etching. Materials and reagents are varied systematically, so this pair needn't be a known or workable etch. Each value is the energy of its equation's right side less the left, so a large positive one is a very unfavourable step. What isn't in square brackets is a gas. Each gas is the one written molecule, though some would condense or form dimers, as those of Al and Ga do strongly. Plane-wave PAW DFT, with no zero-point terms. Learned potentials proposed the structures, r²SCAN+rVV10 converged them, and any other method is a single point on those. RPBE has no dispersion term, so can put a state that dispersion binds, as it does a large adsorbed molecule, far too high. This sort missed our check against the temperatures at which chlorosilanes and TiCl₄ begin to etch fluoride powders, which tests only an order. Over 17 cases, the energy of an atom's whole removal from one flat face in r²SCAN+rVV10 put 28 of 38 like pairs (74%) in the measured order, where the mark was 75% and chance gives 50%. Those cases rest on seven slabs, and no other ligand or sort of surface was tested. With two or more ligands on the atom, one search alone can miss a far lower form. "], "members": [{"member": "1", "note": "[Al with 1 I] → [vacancy] + AlF₂I. Its own record lists a doubt.", "r²SCAN+rVV10": 3.25, "HSE06-D3(BJ)": 3.28, "rev-vdW-DF2": 2.51, "RPBE": 0.63, "ωB97M-V": 3.21}, {"member": "2", "note": "[Al with 2 I] → [vacancy] + AlFI₂. With 2 I, 1 of the surface's own O has changed site. That state's energy includes this, on which the methods can differ much. With 2 I, the Al atom has moved 2.8 Å from its site, and is already partly removed. Its own record lists a doubt.", "r²SCAN+rVV10": 2.03, "HSE06-D3(BJ)": 2.08, "rev-vdW-DF2": 1.6, "RPBE": 0.27, "ωB97M-V": 2.06}, {"member": "3", "note": "[Al with 3 I] → [vacancy] + AlI₃. With 3 I, 1 of the surface's own O has changed site. That state's energy includes this, on which the methods can differ much. With 3 I, the Al atom has moved 3.8 Å from its site, and is already partly removed. Its own record lists a doubt.", "r²SCAN+rVV10": 0.99, "HSE06-D3(BJ)": 1.26, "rev-vdW-DF2": 0.71, "ωB97M-V": 1.1}]}, {"quantity": "the energy of the whole removal from this site, in eV", "methods_and_checks": ["A model of a step in thermal atomic layer etching. Materials and reagents are varied systematically, so this pair needn't be a known or workable etch. Each value is the energy of its equation's right side less the left, so a large positive one is a very unfavourable step. What isn't in square brackets is a gas. Each gas is the one written molecule, though some would condense or form dimers, as those of Al and Ga do strongly. Plane-wave PAW DFT, with no zero-point terms. Learned potentials proposed the structures, r²SCAN+rVV10 converged them, and any other method is a single point on those. RPBE has no dispersion term, so can put a state that dispersion binds, as it does a large adsorbed molecule, far too high. This sort missed our check against the temperatures at which chlorosilanes and TiCl₄ begin to etch fluoride powders, which tests only an order. Over 17 cases, the energy of an atom's whole removal from one flat face in r²SCAN+rVV10 put 28 of 38 like pairs (74%) in the measured order, where the mark was 75% and chance gives 50%. Those cases rest on seven slabs, and no other ligand or sort of surface was tested. With two or more ligands on the atom, one search alone can miss a far lower form. "], "members": [{"member": "1", "note": "[surface] + HI → [vacancy] + AlF₂I + HF. Its own record lists a doubt.", "r²SCAN+rVV10": 5.18, "HSE06-D3(BJ)": 4.82, "rev-vdW-DF2": 4.35, "RPBE": 2.72, "ωB97M-V": 4.99}, {"member": "2", "note": "[surface] + 2 HI → [vacancy] + AlFI₂ + 2 HF. Its own record lists a doubt.", "r²SCAN+rVV10": 5.5, "HSE06-D3(BJ)": 5.01, "rev-vdW-DF2": 4.69, "RPBE": 3.0, "ωB97M-V": 5.32}, {"member": "3", "note": "[surface] + 3 HI → [vacancy] + AlI₃ + 3 HF. Its own record lists a doubt.", "r²SCAN+rVV10": 5.81, "HSE06-D3(BJ)": 5.16, "rev-vdW-DF2": 5.02, "RPBE": 3.27, "ωB97M-V": 5.64}], "agreement": {"margin": 0.03, "all methods but RPBE": {"on_each_member's_sign": {"agree": 3, "disagree": 0}, "on_each_pair's_order": {"agree": 3, "disagree": 0}}, "all methods": {"on_each_member's_sign": {"agree": 3, "disagree": 0}, "on_each_pair's_order": {"agree": 3, "disagree": 0}}, "HSE06-D3(BJ) against r²SCAN+rVV10": {"on_each_member's_sign": {"agree": 3, "disagree": 0}, "on_each_pair's_order": {"agree": 3, "disagree": 0}, "mean_difference": -0.5, "mean_absolute_difference_as_percent_of_the_mean_size": 9.1, "mean_absolute_difference_in_changes_between_members_as_percent_of_their_mean_size": 46.0}, "rev-vdW-DF2 against r²SCAN+rVV10": {"on_each_member's_sign": {"agree": 3, "disagree": 0}, "on_each_pair's_order": {"agree": 3, "disagree": 0}, "mean_difference": -0.81, "mean_absolute_difference_as_percent_of_the_mean_size": 14.7, "mean_absolute_difference_in_changes_between_members_as_percent_of_their_mean_size": 6.3}, "ωB97M-V against r²SCAN+rVV10": {"on_each_member's_sign": {"agree": 3, "disagree": 0}, "on_each_pair's_order": {"agree": 3, "disagree": 0}, "mean_difference": -0.18, "mean_absolute_difference_as_percent_of_the_mean_size": 3.3, "mean_absolute_difference_in_changes_between_members_as_percent_of_their_mean_size": 3.2}, "RPBE against r²SCAN+rVV10": {"on_each_member's_sign": {"agree": 3, "disagree": 0}, "on_each_pair's_order": {"agree": 3, "disagree": 0}, "mean_difference": -2.5, "mean_absolute_difference_as_percent_of_the_mean_size": 45.5, "mean_absolute_difference_in_changes_between_members_as_percent_of_their_mean_size": 12.7}}}, {"quantity": "the energy to take up the last ligand from another reagent, in eV", "methods_and_checks": ["A model of a step in thermal atomic layer etching. Materials and reagents are varied systematically, so this pair needn't be a known or workable etch. Each value is the energy of its equation's right side less the left, so a large positive one is a very unfavourable step. What isn't in square brackets is a gas. Each gas is the one written molecule, though some would condense or form dimers, as those of Al and Ga do strongly. Plane-wave PAW DFT, with no zero-point terms. Learned potentials proposed the structures, r²SCAN+rVV10 converged them, and any other method is a single point on those. RPBE has no dispersion term, so can put a state that dispersion binds, as it does a large adsorbed molecule, far too high. This sort missed our check against the temperatures at which chlorosilanes and TiCl₄ begin to etch fluoride powders, which tests only an order. Over 17 cases, the energy of an atom's whole removal from one flat face in r²SCAN+rVV10 put 28 of 38 like pairs (74%) in the measured order, where the mark was 75% and chance gives 50%. Those cases rest on seven slabs, and no other ligand or sort of surface was tested. With two or more ligands on the atom, one search alone can miss a far lower form. "], "members": [{"member": "1", "note": "[surface] + SiI₄ → [Al with 1 I] + SiFI₃. Its own record lists a doubt.", "r²SCAN+rVV10": 1.35, "HSE06-D3(BJ)": 1.17, "rev-vdW-DF2": 1.34, "RPBE": 1.61, "ωB97M-V": 1.21}, {"member": "2", "note": "[Al with 1 I] + SiI₄ → [Al with 2 I] + SiFI₃. With 2 I, 1 of the surface's own O has changed site. That state's energy includes this, on which the methods can differ much. With 2 I, the Al atom has moved 2.8 Å from its site, and is already partly removed. Its own record lists a doubt.", "r²SCAN+rVV10": 0.98, "HSE06-D3(BJ)": 1.01, "rev-vdW-DF2": 0.74, "RPBE": 0.16, "ωB97M-V": 0.91}, {"member": "3", "note": "[Al with 2 I] + SiI₄ → [Al with 3 I] + SiFI₃. With 2 I, 1 of the surface's own O has changed site. That state's energy includes this, on which the methods can differ much. With 2 I, the Al atom has moved 2.8 Å from its site, and is already partly removed. With 3 I, 1 of the surface's own O has changed site. That state's energy includes this, on which the methods can differ much. With 3 I, the Al atom has moved 3.8 Å from its site, and is already partly removed. Its own record lists a doubt.", "r²SCAN+rVV10": 0.78, "HSE06-D3(BJ)": 0.6, "rev-vdW-DF2": 0.71, "RPBE": 0.6, "ωB97M-V": 0.7}], "agreement": {"margin": 0.03, "all methods but RPBE": {"on_each_member's_sign": {"agree": 3, "disagree": 0}, "on_each_pair's_order": {"agree": 2, "disagree": 0, "too_close_to_tell": 1}}, "all methods": {"on_each_member's_sign": {"agree": 3, "disagree": 0}, "on_each_pair's_order": {"agree": 2, "disagree": 1}}, "HSE06-D3(BJ) against r²SCAN+rVV10": {"on_each_member's_sign": {"agree": 3, "disagree": 0}, "on_each_pair's_order": {"agree": 3, "disagree": 0}, "mean_difference": -0.11, "mean_absolute_difference_as_percent_of_the_mean_size": 12.5, "mean_absolute_difference_in_changes_between_members_as_percent_of_their_mean_size": 36.8}, "rev-vdW-DF2 against r²SCAN+rVV10": {"on_each_member's_sign": {"agree": 3, "disagree": 0}, "on_each_pair's_order": {"agree": 2, "disagree": 0, "too_close_to_tell": 1}, "mean_difference": -0.107, "mean_absolute_difference_as_percent_of_the_mean_size": 10.3, "mean_absolute_difference_in_changes_between_members_as_percent_of_their_mean_size": 40.4}, "ωB97M-V against r²SCAN+rVV10": {"on_each_member's_sign": {"agree": 3, "disagree": 0}, "on_each_pair's_order": {"agree": 3, "disagree": 0}, "mean_difference": -0.0967, "mean_absolute_difference_as_percent_of_the_mean_size": 9.3, "mean_absolute_difference_in_changes_between_members_as_percent_of_their_mean_size": 12.3}, "RPBE against r²SCAN+rVV10": {"on_each_member's_sign": {"agree": 3, "disagree": 0}, "on_each_pair's_order": {"agree": 2, "disagree": 1}, "mean_difference": -0.247, "mean_absolute_difference_as_percent_of_the_mean_size": 40.5, "mean_absolute_difference_in_changes_between_members_as_percent_of_their_mean_size": 189.5}}}, {"quantity": "the energy of the whole removal from this site by that reagent, in eV", "methods_and_checks": ["A model of a step in thermal atomic layer etching. Materials and reagents are varied systematically, so this pair needn't be a known or workable etch. Each value is the energy of its equation's right side less the left, so a large positive one is a very unfavourable step. What isn't in square brackets is a gas. Each gas is the one written molecule, though some would condense or form dimers, as those of Al and Ga do strongly. Plane-wave PAW DFT, with no zero-point terms. Learned potentials proposed the structures, r²SCAN+rVV10 converged them, and any other method is a single point on those. RPBE has no dispersion term, so can put a state that dispersion binds, as it does a large adsorbed molecule, far too high. This sort missed our check against the temperatures at which chlorosilanes and TiCl₄ begin to etch fluoride powders, which tests only an order. Over 17 cases, the energy of an atom's whole removal from one flat face in r²SCAN+rVV10 put 28 of 38 like pairs (74%) in the measured order, where the mark was 75% and chance gives 50%. Those cases rest on seven slabs, and no other ligand or sort of surface was tested. With two or more ligands on the atom, one search alone can miss a far lower form. "], "members": [{"member": "1", "note": "[surface] + SiI₄ → [vacancy] + AlF₂I + SiFI₃. Its own record lists a doubt.", "r²SCAN+rVV10": 4.6, "HSE06-D3(BJ)": 4.44, "rev-vdW-DF2": 3.85, "RPBE": 2.24, "ωB97M-V": 4.42}, {"member": "2", "note": "[surface] + 2 SiI₄ → [vacancy] + AlFI₂ + 2 SiFI₃. Its own record lists a doubt.", "r²SCAN+rVV10": 4.36, "HSE06-D3(BJ)": 4.26, "rev-vdW-DF2": 3.69, "RPBE": 2.04, "ωB97M-V": 4.17}, {"member": "3", "note": "[surface] + 3 SiI₄ → [vacancy] + AlI₃ + 3 SiFI₃. Its own record lists a doubt.", "r²SCAN+rVV10": 4.1, "HSE06-D3(BJ)": 4.04, "rev-vdW-DF2": 3.51, "RPBE": 1.83, "ωB97M-V": 3.91}], "agreement": {"margin": 0.03, "all methods but RPBE": {"on_each_member's_sign": {"agree": 3, "disagree": 0}, "on_each_pair's_order": {"agree": 3, "disagree": 0}}, "all methods": {"on_each_member's_sign": {"agree": 3, "disagree": 0}, "on_each_pair's_order": {"agree": 3, "disagree": 0}}, "HSE06-D3(BJ) against r²SCAN+rVV10": {"on_each_member's_sign": {"agree": 3, "disagree": 0}, "on_each_pair's_order": {"agree": 3, "disagree": 0}, "mean_difference": -0.107, "mean_absolute_difference_as_percent_of_the_mean_size": 2.5, "mean_absolute_difference_in_changes_between_members_as_percent_of_their_mean_size": 20.0}, "rev-vdW-DF2 against r²SCAN+rVV10": {"on_each_member's_sign": {"agree": 3, "disagree": 0}, "on_each_pair's_order": {"agree": 3, "disagree": 0}, "mean_difference": -0.67, "mean_absolute_difference_as_percent_of_the_mean_size": 15.4, "mean_absolute_difference_in_changes_between_members_as_percent_of_their_mean_size": 32.0}, "ωB97M-V against r²SCAN+rVV10": {"on_each_member's_sign": {"agree": 3, "disagree": 0}, "on_each_pair's_order": {"agree": 3, "disagree": 0}, "mean_difference": -0.187, "mean_absolute_difference_as_percent_of_the_mean_size": 4.3, "mean_absolute_difference_in_changes_between_members_as_percent_of_their_mean_size": 2.0}, "RPBE against r²SCAN+rVV10": {"on_each_member's_sign": {"agree": 3, "disagree": 0}, "on_each_pair's_order": {"agree": 3, "disagree": 0}, "mean_difference": -2.32, "mean_absolute_difference_as_percent_of_the_mean_size": 53.2, "mean_absolute_difference_in_changes_between_members_as_percent_of_their_mean_size": 18.0}}}]}